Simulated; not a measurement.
{"material": "amorphous B₆₉Si₂₂Ge₉ oxide", "family": "silicate glasses and oxynitrides", "design": {"base": "B", "second": "Si", "second_percent": 22, "third": "Ge", "third_percent": 9, "fourth": null, "fourth_percent": 0, "nitrogen": 0}, "nominal_atomic_percent": {"B": 25.99, "Ge": 3.39, "O": 62.34, "Si": 8.29}, "method": "One cell of this glass, which learned potentials quenched from the melt and DFT then relaxed. One cell's values scatter about the glass's. Springs kept the hot anions from pairing. So fast a quench leaves more disorder than a real glass has, and the composition may really crystallise or unmix. VASP then calculated the cells in r²SCAN+rVV10 at one k-point, without spin. A cell counts as relaxed if no force is over 0.15 eV/Å. A learned potential proposes how the ions follow a strain or a field, and directions in which it slides are pinned. That can leave one cell's modulus a fifth too high. The moduli are Voigt's averages, an upper bound. Neighbours are counted within 1.32 times the cation's usual distance to its three nearest anions, and their means are over the cations. The mean bond length averages each kind of bond's median. The formation energy is from the elements' crystals and molecules, whose runs had their own cutoff and k-meshes, with no correction. The electrons' responses are plain r²SCAN's. The spectrum is of independent electrons on a finer mesh, with the empty bands raised by HSE06's shift. Tauc's line is fitted where α is 30,000 to 200,000 per cm, and no gap is given where it ends well below the cells' lowest transitions. The index is at 633 nm, from ε∞ in a finite field, with that spectrum's dispersion.", "check_against_measurements": {"summary": "Against measurements on dense films and bulk glasses of oxides and oxynitrides, this method's mean error, and its root-mean-square error in a change, were: density 1% low and 5% (45 cases); Young's modulus 18% low and 21% (29 cases); index 1% high and 3% (34 cases); dielectric constant κ 3% low and 37% (76 cases); Tauc gap 13% low and 23% (31 cases, and 1 with no value). Over amorphous materials of all sorts, they were 1% high and 2% for 50 bond lengths, and 1% high and 13% for 53 coordination numbers. No formation energy or thermal conductivity was compared.", "properties": {"density": {"bar": "met", "least_change_taken_as_resolved": "12%"}, "Young's modulus": {"bar": "missed, with an error in a change of 21% (23% among films), against a bar of 11% and 64% for predicting no change", "least_change_taken_as_resolved": "26%"}, "refractive index": {"bar": "missed, with an error in a change of 4.1% among films, against a bar of 3.5% and 19% for predicting no change", "least_change_taken_as_resolved": "7%"}, "dielectric constant κ": {"bar": "missed, with an error in a change of 37% (45% among films), against a bar of 15% and 90% for predicting no change", "least_change_taken_as_resolved": "57%"}, "Tauc gap": {"bar": "missed, with an error in a change of 23%, against a bar of 9% and 39% for predicting no change", "least_change_taken_as_resolved": "26%"}, "mean bond length": {"bar": "missed, with an error in a change of 2.7% among films, against a bar of 2% and 22% for predicting no change", "least_change_taken_as_resolved": "4%"}, "mean coordination number": {"bar": "missed, with an error in a change of 13% (15% among films), against a bar of 10% and 69% for predicting no change", "least_change_taken_as_resolved": "17%"}}}, "atoms_in_the_cell": {"B": 26, "Ge": 3, "O": 61, "Si": 8}, "density_g_per_cm3": 2.254, "youngs_modulus_gpa": 35.866, "mean_coordination": 3.297, "mean_bond_length_angstrom": 1.47, "formation_energy_ev_per_atom": -2.546, "bulk_modulus_gpa": 26.482, "shear_modulus_gpa": 14.073, "failures": [], "structure_from_the_learned_potential": {"cubic_cell_side_angstrom": 10.794, "positions_angstrom": {"B": [[8.584, 4.835, 8.086], [8.845, 9.235, 8.714], [5.088, 3.889, 1.93], [6.924, 10.438, 5.614], [5.206, 10.492, 7.389], [0.786, 0.459, 10.257], [8.916, 5.56, 5.656], [6.911, 3.544, 3.505], [9.088, 6.863, 9.484], [8.723, 1.261, 1.468], [7.662, 2.717, 9.03], [1.2, 4.812, 7.302], [7.942, 1.286, 3.961], [5.904, 4.323, 9.55], [0.342, 2.141, 1.213], [3.096, 7.251, 4.359], [9.819, 9.25, 2.486], [10.356, 0.25, 8.251], [6.174, 6.761, 10.272], [4.358, 1.998, 0.648], [8.006, 0.416, 9.989], [3.434, 5.613, 2.545], [10.428, 3.604, 5.755], [1.22, 6.95, 6.028], [1.867, 3.801, 2.614], [4.308, 0.528, 9.526]], "Ge": [[5.477, 8.608, 4.252], [3.937, 4.703, 7.337], [4.385, 7.769, 8.24]], "O": [[6.223, 3.261, 2.35], [8.508, 5.533, 6.939], [8.484, 6.597, 4.886], [6.28, 7.32, 3.419], [3.95, 8.133, 4.971], [9.781, 2.059, 1.14], [4.673, 1.052, 1.564], [4.659, 0.622, 8.229], [8.889, 7.868, 8.587], [0.14, 9.846, 1.873], [9.843, 8.959, 3.822], [6.89, 7.411, 0.434], [4.048, 3.755, 5.853], [4.31, 3.321, 0.968], [6.764, 3.302, 9.883], [2.163, 6.561, 5.12], [1.608, 8.71, 3.626], [1.603, 10.245, 9.807], [7.918, 0.716, 0.523], [1.156, 1.288, 0.484], [2.474, 8.851, 1.034], [5.088, 10.029, 3.303], [8.741, 8.876, 1.748], [4.793, 9.194, 7.33], [8.067, 9.867, 9.639], [7.871, 0.343, 4.941], [10.514, 2.35, 5.223], [2.252, 1.766, 5.876], [0.348, 3.823, 6.917], [4.675, 5.055, 2.487], [3.388, 6.85, 3.091], [10.402, 0.617, 9.593], [4.232, 1.632, 4.149], [6.153, 0.242, 6.568], [5.173, 4.145, 8.412], [7.876, 1.367, 9.014], [0.329, 0.975, 7.422], [2.298, 4.987, 2.102], [0.877, 6.12, 7.048], [0.537, 8.133, 5.939], [9.626, 9.972, 7.844], [0.586, 10.664, 5.072], [2.332, 4.448, 7.974], [9.739, 4.591, 5.123], [4.097, 1.713, 10.146], [8.493, 0.924, 2.773], [4.167, 6.435, 7.132], [4.188, 10.116, 10.174], [8.346, 3.486, 8.12], [2.346, 3.404, 3.836], [6.972, 4.803, 3.995], [2.571, 0.106, 2.73], [5.89, 5.42, 10.376], [2.982, 7.998, 9.298], [5.797, 7.507, 9.201], [8.376, 6.294, 2.267], [0.908, 3.099, 1.975], [7.492, 2.548, 4.213], [9.468, 7.139, 10.772], [6.73, 9.111, 5.339], [8.871, 5.526, 9.23]], "Si": [[0.722, 1.241, 5.892], [3.24, 2.652, 4.952], [8.354, 7.434, 1.117], [0.415, 9.124, 4.679], [2.808, 9.277, 10.296], [4.14, 0.494, 2.973], [1.723, 9.598, 2.264], [7.506, 6.285, 3.634]]}}, "structure_relaxed_by_dft": {"cubic_cell_side_angstrom": 10.779, "positions_angstrom": {"B": [[8.557, 4.804, 8.072], [8.812, 9.205, 8.683], [5.088, 3.902, 1.915], [6.954, 10.431, 5.614], [5.205, 10.479, 7.371], [0.784, 0.462, 10.238], [8.903, 5.562, 5.646], [6.926, 3.542, 3.48], [9.081, 6.841, 9.455], [8.72, 1.234, 1.471], [7.617, 2.687, 9.027], [1.193, 4.795, 7.313], [7.978, 1.275, 3.966], [5.877, 4.306, 9.569], [0.339, 2.148, 1.213], [3.098, 7.252, 4.367], [9.792, 9.261, 2.483], [10.324, 0.245, 8.238], [6.156, 6.744, 10.274], [4.336, 2.013, 0.632], [7.965, 0.383, 9.982], [3.43, 5.622, 2.546], [10.415, 3.605, 5.744], [1.216, 6.935, 6.03], [1.858, 3.806, 2.623], [4.285, 0.537, 9.496]], "Ge": [[5.479, 8.607, 4.242], [3.933, 4.693, 7.336], [4.386, 7.758, 8.22]], "O": [[6.222, 3.263, 2.33], [8.457, 5.489, 6.915], [8.477, 6.609, 4.885], [6.275, 7.311, 3.411], [3.948, 8.15, 4.97], [9.763, 2.051, 1.143], [4.644, 1.069, 1.552], [4.635, 0.626, 8.197], [8.87, 7.838, 8.55], [0.136, 9.855, 1.875], [9.811, 8.964, 3.818], [6.88, 7.401, 0.442], [4.051, 3.748, 5.851], [4.306, 3.34, 0.948], [6.729, 3.273, 9.89], [2.172, 6.558, 5.129], [1.589, 8.689, 3.62], [1.611, 10.244, 9.777], [7.911, 0.688, 0.53], [1.153, 1.295, 0.479], [2.465, 8.851, 1.03], [5.094, 10.02, 3.281], [8.721, 8.886, 1.735], [4.809, 9.175, 7.306], [8.033, 9.82, 9.621], [7.922, 0.361, 4.977], [10.498, 2.349, 5.207], [2.251, 1.762, 5.87], [0.34, 3.804, 6.92], [4.674, 5.062, 2.487], [3.39, 6.862, 3.093], [10.373, 0.594, 9.585], [4.237, 1.632, 4.145], [6.171, 0.243, 6.565], [5.162, 4.144, 8.419], [7.822, 1.335, 9.009], [0.314, 0.982, 7.417], [2.291, 4.994, 2.114], [0.872, 6.101, 7.047], [0.523, 8.113, 5.931], [9.588, 9.958, 7.82], [0.591, 10.646, 5.074], [2.331, 4.429, 7.978], [9.746, 4.607, 5.112], [4.062, 1.723, 10.116], [8.514, 0.883, 2.778], [4.155, 6.424, 7.112], [4.188, 10.107, 10.151], [8.302, 3.458, 8.12], [2.349, 3.409, 3.842], [7.002, 4.801, 3.967], [2.57, 0.105, 2.741], [5.87, 5.404, 10.398], [2.982, 7.986, 9.279], [5.79, 7.477, 9.189], [8.398, 6.31, 2.263], [0.909, 3.089, 1.988], [7.509, 2.538, 4.18], [9.455, 7.141, 10.741], [6.75, 9.11, 5.307], [8.873, 5.501, 9.207]], "Si": [[0.72, 1.241, 5.889], [3.243, 2.648, 4.949], [8.35, 7.442, 1.106], [0.398, 9.111, 4.679], [2.806, 9.267, 10.275], [4.14, 0.5, 2.966], [1.716, 9.59, 2.266], [7.516, 6.293, 3.622]]}}, "run_times": ["melt and quench on the learned potential PET-MAD-S 1.6 (with VASP's single points, to correct its pressure), 6 runs (98 to 101 atoms): 6,096 to 7,415 s each on 4 vCPUs (AMD EPYC).", "r²SCAN+rVV10 relaxation in VASP, 6 runs (98 to 101 atoms): 652 to 3,924 s each on 16 vCPUs (AMD EPYC, Intel Xeon).", "r²SCAN response to a field in VASP, 4 runs (98 to 101 atoms): 742 to 968 s each on 16 vCPUs (Intel Xeon).", "r²SCAN response to a field in VASP (again, by damped steps, as the Born charges had missed their sum rule), 3 runs (98 to 101 atoms): 1,365 to 2,674 s each on 16 vCPUs (AMD EPYC, Intel Xeon).", "r²SCAN+rVV10 force constants in VASP, 4 runs (98 to 101 atoms): 1,196 to 1,586 s each on 16 vCPUs (AMD EPYC).", "r²SCAN+rVV10 elastic constants in VASP, 6 runs (98 to 101 atoms): 1,337 to 2,580 s each on 16 vCPUs (AMD EPYC, Intel Xeon).", "HSE06 levels in VASP, 4 runs (98 to 101 atoms): 111 to 211 s each on 16 vCPUs (AMD EPYC, Intel Xeon).", "r²SCAN optical spectrum in VASP, 4 runs (98 to 101 atoms): 444 to 508 s each on 16 vCPUs (AMD EPYC, Intel Xeon)."]}